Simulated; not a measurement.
{"formula": "Al2BiAs", "space_group": "I-42d", "property": "shifts of the vibrations at Γ with pressure", "method": {"name": "harmonic modes at Γ, from force constants by displacements in r²SCAN+rVV10, in cells with 2% less and more volume, with the shape and atoms relaxed", "program": "The DFT code, with our own scripts for the modes and their slopes", "known_error": "In our tests on 14 insulators without moments, half of 62 measured slopes, all under 10 cm⁻¹ per GPa, were met within 0.4, and nine in ten within 1.1."}, "notes": ["A Grüneisen parameter is −d ln ν/d ln V, and a slope is that times the frequency over the bulk modulus, both at zero pressure and 0 K.", "In our tests, two codes' Grüneisen parameters differed by up to 0.15 for lines above 170 cm⁻¹, and mostly by up to 0.4 for those from 90 to 150, and none under 90 was compared. For a line near 90 cm⁻¹ that pressure softens fast, they were −5.9 and −4.4.", "Polar modes are taken at their transverse frequencies.", "The vibrations are calculated without spin–orbit coupling, which can shift them with such heavy atoms.", "The remaining notes are on the crystal's structure and ground state.", "Without spin–orbit coupling, the gap in r²SCAN+rVV10 of a compound of Pb, Bi or Po can be far wider than the real one, as it is in PbTe and Bi₂Te₃.", "With spin–orbit coupling a gap in r²SCAN+rVV10 is usually too narrow, so it needn't be nearer the real one than the gap without."], "structure": {"cell": {"a": 6.004, "c": 11.914}, "sites": [["Al", "8d", 0.2852, 0.25, 0.125], ["Bi", "4a", 0, 0, 0], ["As", "4b", 0, 0, 0.5]], "relaxed_in": "r²SCAN+rVV10", "starting_structure": "a calculated one from the Alexandria database"}, "values": {"highest_mode_slope_cm-1_per_GPa": 6.6, "highest_mode_gruneisen_parameter": 1.11, "least_gruneisen_parameter_of_modes_from_50_cm-1": -1.3, "modes": [{"frequency_cm-1": 60, "symmetry": "E", "allowed_in": "Raman and infrared", "gruneisen_parameter": -1.3, "slope_cm-1_per_GPa": -1.3, "kinetic_energy_and_motion": "Bi 81%"}, {"frequency_cm-1": 80, "symmetry": "B1", "allowed_in": "Raman", "gruneisen_parameter": 0.0, "slope_cm-1_per_GPa": 0.0, "kinetic_energy_and_motion": "Bi 87%"}, {"frequency_cm-1": 95, "symmetry": "B2", "allowed_in": "Raman and infrared", "gruneisen_parameter": -0.3, "slope_cm-1_per_GPa": -0.6, "kinetic_energy_and_motion": "As 52%, Bi 30%, Al 18%"}, {"frequency_cm-1": 100, "symmetry": "E", "allowed_in": "Raman and infrared", "gruneisen_parameter": -0.6, "slope_cm-1_per_GPa": -0.9, "kinetic_energy_and_motion": "As 57%, Al 25%, Bi 18%"}, {"frequency_cm-1": 153, "symmetry": "E", "allowed_in": "Raman and infrared", "gruneisen_parameter": 1.0, "slope_cm-1_per_GPa": 2.6, "kinetic_energy_and_motion": "As 70%, Bi 22%"}, {"frequency_cm-1": 180, "symmetry": "B1", "allowed_in": "Raman", "gruneisen_parameter": 0.84, "slope_cm-1_per_GPa": 2.5, "kinetic_energy_and_motion": "As 80%"}, {"frequency_cm-1": 271, "symmetry": "E", "allowed_in": "Raman and infrared", "gruneisen_parameter": 1.41, "slope_cm-1_per_GPa": 6.3, "kinetic_energy_and_motion": "Al 87%"}, {"frequency_cm-1": 291, "symmetry": "B2", "allowed_in": "Raman and infrared", "gruneisen_parameter": 1.15, "slope_cm-1_per_GPa": 5.6, "kinetic_energy_and_motion": "Al 92%"}, {"frequency_cm-1": 303, "symmetry": "A1", "allowed_in": "Raman", "gruneisen_parameter": 1.13, "slope_cm-1_per_GPa": 5.7, "kinetic_energy_and_motion": "Al 100%"}, {"frequency_cm-1": 306, "symmetry": "A2", "allowed_in": "neither Raman nor infrared", "gruneisen_parameter": 1.02, "slope_cm-1_per_GPa": 5.2, "kinetic_energy_and_motion": "Al 100%"}, {"frequency_cm-1": 307, "symmetry": "E", "allowed_in": "Raman and infrared", "gruneisen_parameter": 1.53, "slope_cm-1_per_GPa": 7.8, "kinetic_energy_and_motion": "Al 78%, As 18%; stretches Al–As"}, {"frequency_cm-1": 308, "symmetry": "B1", "allowed_in": "Raman", "gruneisen_parameter": 1.59, "slope_cm-1_per_GPa": 8.1, "kinetic_energy_and_motion": "Al 82%; stretches Al–As"}, {"frequency_cm-1": 336, "symmetry": "E", "allowed_in": "Raman and infrared", "gruneisen_parameter": 1.43, "slope_cm-1_per_GPa": 8.0, "kinetic_energy_and_motion": "Al 74%, As 25%; stretches Al–As"}, {"frequency_cm-1": 342, "symmetry": "B2", "allowed_in": "Raman and infrared", "gruneisen_parameter": 1.53, "slope_cm-1_per_GPa": 8.7, "kinetic_energy_and_motion": "Al 74%, As 26%; stretches Al–As"}, {"frequency_cm-1": 360, "symmetry": "A2", "allowed_in": "neither Raman nor infrared", "gruneisen_parameter": 1.11, "slope_cm-1_per_GPa": 6.6, "kinetic_energy_and_motion": "Al 100%; stretches Al–As"}], "bulk_modulus_GPa": 60, "percent_change_of_axes_for_1_percent_of_volume": {"a": 0.34, "c": 0.33}}, "ground_state": {"method": "r²SCAN+rVV10", "program": "dft", "energy_above_hull_meV_per_atom": 44, "magnetic_order": "none"}, "notes_on_the_results": {"notes": ["A separate calculation of its harmonic spectrum, by frozen waves, found no imaginary mode at its own wavevectors."]}, "run_times": {"this_property": ["r²SCAN+rVV10 relaxation in a fixed cell, 5 runs (8 atoms, 200 k-points): from 5 s (1 step) to 10 s (3 steps) on 16 vCPUs (AMD EPYC), summing to 34 s.", "r²SCAN+rVV10 finite-difference Γ-point phonons with their ground state, 3 runs (8 atoms, 5×5×5 k-mesh): 24 to 65 s each on 16 vCPUs, summing to 2.1 min.", "Together these used 43 vCPU-minutes."]}}